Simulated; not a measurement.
{"material": "amorphous Si₅₉H₂₉C₁₂ at 2.250 g/cm³", "family": "covalent amorphous films", "design": {"base": "Si", "second": "C", "second_percent": 12, "third": "H", "third_percent": 29, "fourth": null, "fourth_percent": 0, "packing": 101}, "nominal_atomic_percent": {"C": 12.0, "H": 29.0, "Si": 59.0}, "method": "Learned potentials (NEPs) cooled 6 melts of about 124 atoms (starting temperature 2600 to 3200 K) at 6.2 to 28 K/ps, at the design's density. Of several coolings of each, the amorphous one of lowest energy was annealed by the learned potential PET-MAD. The amorphous ones were 6 from NEP89. r²SCAN+rVV10 then relaxed each glass's atoms at 0 K. Springs hindered gas molecules from forming while it was hot, and where there is Si they also hinder any O from bonding to C or H. The density is an input. So fast a quench leaves far more dangling bonds than a real film has, and the composition may really crystallise or unmix. VASP then calculated the cells in r²SCAN+rVV10 at one k-point, without spin. A cell counts as relaxed if no force is over 0.15 eV/Å. A learned potential proposes how the ions follow a strain or a field, and directions in which it slides are pinned. That can leave one cell's modulus a fifth too high. The moduli are Voigt's averages, an upper bound. Neighbours are counted within 0.4 Å of the sum of their covalent radii but not across four-membered rings, and their means are over the atoms other than hydrogen. The mean bond length averages each kind of bond's median, and leaves out bonds to hydrogen. The formation energy is from the elements' crystals and molecules, whose runs had their own cutoff and k-meshes, with no correction. The electrons' responses are plain r²SCAN's. The spectrum is of independent electrons on a finer mesh, with the empty bands raised by HSE06's shift. The index is at 633 nm, from ε∞ in a finite field, with that spectrum's dispersion. A defect's absorption can pull a cell's index below √ε∞.", "check_against_measurements": {"summary": "Against measurements on deposited films, at their measured densities, this method's mean error, and its root-mean-square error in a change, were: Young's modulus 15% high and 31% (9 cases, and 4 with no value); index 31% high and 76% (10 cases, and 7 with no value); dielectric constant κ 4% low and 23% (13 cases, and 1 with no value). Over amorphous materials of all sorts, they were 1% high and 2% for 50 bond lengths, and 1% high and 13% for 53 coordination numbers. The index did no better than predicting no change. No formation energy or thermal conductivity was compared.", "properties": {"Young's modulus": {"bar": "missed, with an error in a change of 31%, against a bar of 22% and 143% for predicting no change", "least_change_taken_as_resolved": "37%"}, "dielectric constant κ": {"bar": "missed, with an error in a change of 23%, against a bar of 15% and 40% for predicting no change", "least_change_taken_as_resolved": "27%"}, "mean bond length": {"bar": "missed, with an error in a change of 2.7% among films, against a bar of 2% and 22% for predicting no change", "least_change_taken_as_resolved": "4%"}, "mean coordination number": {"bar": "missed, with an error in a change of 13% (15% among films), against a bar of 10% and 69% for predicting no change", "least_change_taken_as_resolved": "17%"}}, "failed": {"refractive index": "an error in a change of 76%, against a bar of 3.5% and 18% for predicting no change"}}, "caution": "Some of these results are doubtful; see the notes after them.", "density_g_per_cm3": {"mean": 2.25, "standard_error": 0.0, "cells": 6}, "youngs_modulus_gpa": {"mean": 97.361, "standard_error": 2.059, "cells": 6}, "mean_coordination": {"mean": 4.013, "standard_error": 0.005, "cells": 6}, "mean_bond_length_angstrom": {"mean": 2.241, "standard_error": 0.006, "cells": 6}, "formation_energy_ev_per_atom": {"mean": 0.182, "standard_error": 0.007, "cells": 6}, "pressure_gpa": {"mean": 4.551, "standard_error": 0.287, "cells": 6}, "reuss_lower_bound_on_youngs_modulus_gpa": 94.441, "neighbours": {"C": {"C": {"number": 1.0, "median_distance_angstrom": 1.521}, "H": {"number": 1.656, "median_distance_angstrom": 1.094}, "Si": {"number": 1.289, "median_distance_angstrom": 1.891}}, "H": {"C": {"number": 0.69, "median_distance_angstrom": 1.094}, "Si": {"number": 0.315, "median_distance_angstrom": 1.489}}, "Si": {"C": {"number": 0.264, "median_distance_angstrom": 1.891}, "H": {"number": 0.155, "median_distance_angstrom": 1.489}, "Si": {"number": 3.609, "median_distance_angstrom": 2.333}}}, "notes_on_the_results": {"known_limit": "A later test found that the cells of amorphous Si₅₉H₂₉C₁₂ at 2.250 g/cm³ (a packing of 101) have partly unmixed. On average, Si is 94% of the atoms in a cell's richer half and 36% in the other, where a random mix would give about 66% and 52%. The means over the cells may therefore depend on their size, and needn't be a uniform film's. ", "remarks": ["Cell 2 gave no response to a field. Its gap in r²SCAN is under 0.25 eV, which is too narrow for a finite field.", "Cell 3 gave no response to a field. Its gap in r²SCAN is under 0.25 eV, which is too narrow for a finite field.", "Cell 4 gave no response to a field. Its ε∞ was very uneven or far too large, as a level in the gap can make it, and is left out.", "The cells together hold free molecules, which a real film might lose: 1 C3H8, 2 CH4.", "HSE06's highest filled and lowest empty levels at Γ, which may be a defect's, lie 1.14, 0.40, 0.28, 0.66 eV apart in the cells. It puts the six levels on each side of the gap 0.37 eV further apart, on average, than r²SCAN does."]}, "run_times": ["melt and quenches on learned NEPs in LAMMPS, and an anneal on PET-MAD-S 1.6, 6 runs (124 to 125 atoms): 3,287 to 14,198 s each on 4 vCPUs (AMD EPYC, Intel Xeon).", "r²SCAN+rVV10 relaxation in VASP, 6 runs (124 to 125 atoms): 429 to 1,448 s each on 16 vCPUs (AMD EPYC, Intel Xeon).", "r²SCAN response to a field in VASP, 2 runs (124 atoms): 2,141 to 2,572 s each on 16 vCPUs (AMD EPYC).", "r²SCAN+rVV10 force constants in VASP, 2 runs (124 atoms): 1,005 to 1,072 s each on 16 vCPUs (AMD EPYC).", "r²SCAN+rVV10 elastic constants in VASP, 6 runs (124 to 125 atoms): 807 to 1,740 s each on 16 vCPUs (AMD EPYC, Intel Xeon).", "HSE06 levels in VASP, 4 runs (124 to 125 atoms): 91 to 143 s each on 16 vCPUs (AMD EPYC).", "r²SCAN optical spectrum in VASP, 4 runs (124 to 125 atoms): 410 to 721 s each on 16 vCPUs (AMD EPYC, Intel Xeon).", "r²SCAN response to a field in VASP, with no result, 2 runs: 84 to 93 s each on 16 vCPUs (AMD EPYC, Intel Xeon)."]}